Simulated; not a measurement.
{"series": "Zn on Ta's site in different crystals", "what_changes": "the host, in order of its band gap", "about": "These values are gathered from the members' own records, and the series may have further members that aren't given here. A pair of members is compared in the methods that have both. The methods disagree on it if two put it in opposite orders, each by more than any stated margin, and it's otherwise too close to tell if one is within that margin. Signs are counted likewise. A percentage is null where the mean size is within the margin. Agreement between methods doesn't show that they're right.", "quantities": [{"quantity": "the donor level, at which it stops being positive, in eV below the conduction-band bottom", "methods_and_checks": ["Each member is one guest atom in a supercell at one k-point, corrected for the cell's size, and usually by a larger cell in r²SCAN, which in narrow gaps has four. With VASP its structures were searched for in PBEsol and relaxed in r²SCAN, with rVV10 where that is named. The hybrids HSE06 and DD-RSH-CAM, in our DFT code, start mainly from those and from each other's, and r²SCAN's levels are set against HSE06's band edges, so the three aren't independent. Spin–orbit coupling is left out. Where an element has several sites, members may be on different ones. A value that isn't settled is left out, and the members' own records have further doubts. On 104 measured levels r²SCAN was 14% of the gap off on average, which passed our mark. It missed on 3d metals on a site and in Ge. On 105 measured levels HSE06 was 13% of the gap off on average, which passed our mark. It missed on 3d metals on a site, on interstitials and in Ge. On 98 measured levels DD-RSH-CAM was 16% of the gap off on average, which passed our mark. It missed on 3d metals on a site, on interstitials, in Ge, on single acceptors, on interstitial hydrogen and on 3d metals. The tests of the method as it's run here weren't blind: the calculation, and our rules for which values count, were refined after results on those cases had been seen, though nothing was fitted to them. In earlier blind tests against measurement, all three passed our mark on hydrogen and missed it on single donors, and r²SCAN passed it on 3d metals and missed it on single acceptors. A level in the gap is never negative, so the tally of signs says nothing here."], "members": [{"member": "Ta3N5 (Cmcm)", "r²SCAN": 1.3, "HSE06": 1.12, "DD-RSH-CAM": 1.08}, {"member": "SrBi2Ta2O9 (Cmc2_1)", "note": "It is (+2/0) in HSE06 and DD-RSH-CAM. In DD-RSH-CAM a state came from a start with a further trapped hole, which r²SCAN wasn't given.", "r²SCAN": 2.86, "HSE06": 2.93, "DD-RSH-CAM": 3.2}, {"member": "Ta2O5 (C2/c)", "note": "It is (+1/−3) in r²SCAN and HSE06. It is (+1/−2) in DD-RSH-CAM. It has no larger supercell.", "r²SCAN": 3.28, "HSE06": 3.12, "DD-RSH-CAM": 3.35}], "agreement": {"margin": 0.05, "all methods": {"on_each_member's_sign": {"agree": 3, "disagree": 0}, "on_each_pair's_order": {"agree": 3, "disagree": 0}}, "HSE06 against r²SCAN": {"on_each_member's_sign": {"agree": 3, "disagree": 0}, "on_each_pair's_order": {"agree": 3, "disagree": 0}, "mean_difference": -0.09, "mean_absolute_difference_as_percent_of_the_mean_size": 5.5, "mean_absolute_difference_in_changes_between_members_as_percent_of_their_mean_size": 12.6}, "DD-RSH-CAM against r²SCAN": {"on_each_member's_sign": {"agree": 3, "disagree": 0}, "on_each_pair's_order": {"agree": 3, "disagree": 0}, "mean_difference": 0.0633, "mean_absolute_difference_as_percent_of_the_mean_size": 8.5, "mean_absolute_difference_in_changes_between_members_as_percent_of_their_mean_size": 28.3}}}, {"quantity": "formation energy from the elements at 0 K, with the Fermi level in mid-gap, in eV", "methods_and_checks": ["The guest comes from its element at 0 K, and any atom that it replaces returns to its own, so no compound limits their chemical potentials. The Fermi level is in the middle of HSE06's gap, and each method has its own lowest charge there. The elements have r²SCAN's structures and magnetic orders in each method, but for weak moments and moves worth under 0.05 eV, and any change that r²SCAN found in a larger supercell is added in each. Unless it's noted otherwise, the r²SCAN and rev-vdW-DF2 values are VASP's, shifted by our DFT code's difference from it on single points in r²SCAN. The HSE06 value comes from the same code and supercells as its levels, with no dispersion forces. The rev-vdW-DF2 value comes from single points in VASP on r²SCAN's structures and spins, at each charge within 0.5 eV of the lowest in r²SCAN. HSE06's and rev-vdW-DF2's formation energies haven't been checked against measurements."], "members": [{"member": "SrBi2Ta2O9 (Cmc2_1)", "note": "HSE06's value rests on elemental Ta, and a hybrid is poorly suited to a metal with partly filled d bands. In DD-RSH-CAM a state came from a start with a further trapped hole, which r²SCAN wasn't given.", "r²SCAN": 8.3, "HSE06": 8.26, "rev-vdW-DF2": 7.98}, {"member": "Ta2O5 (C2/c)", "note": "HSE06's value rests on elemental Ta, and a hybrid is poorly suited to a metal with partly filled d bands. It has no larger supercell.", "r²SCAN": 7.71, "HSE06": 7.82, "rev-vdW-DF2": 7.43}, {"member": "LiTaO3 (R3c)", "note": "HSE06's value rests on elemental Ta, and a hybrid is poorly suited to a metal with partly filled d bands.", "r²SCAN": 8.01, "HSE06": 8.14, "rev-vdW-DF2": 7.74}], "agreement": {"margin": 0.1, "all methods": {"on_each_member's_sign": {"agree": 3, "disagree": 0}, "on_each_pair's_order": {"agree": 3, "disagree": 0}}, "HSE06 against r²SCAN": {"on_each_member's_sign": {"agree": 3, "disagree": 0}, "on_each_pair's_order": {"agree": 3, "disagree": 0}, "mean_difference": 0.0667, "mean_absolute_difference_as_percent_of_the_mean_size": 1.2, "mean_absolute_difference_in_changes_between_members_as_percent_of_their_mean_size": 28.8}, "rev-vdW-DF2 against r²SCAN": {"on_each_member's_sign": {"agree": 3, "disagree": 0}, "on_each_pair's_order": {"agree": 3, "disagree": 0}, "mean_difference": -0.29, "mean_absolute_difference_as_percent_of_the_mean_size": 3.6, "mean_absolute_difference_in_changes_between_members_as_percent_of_their_mean_size": 8.5}}}]}